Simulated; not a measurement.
{"formula": "CaCu3Cr4O12", "space_group": "Im-3", "property": "band gap", "method": {"name": "HSE06, without phonons or spin–orbit coupling", "program": "dft", "known_error": "In our tests HSE06 left no gap in two magnets that are measured to have one of about 1 eV or more."}, "notes": ["The calculation keeps the crystal's symmetry, so it could miss a gap that needs orbitals or charges to order, or atoms to pair.", "The remaining notes are on the crystal's structure and ground state.", "r²SCAN binds monovalent Cu in oxides too weakly against divalent Cu and the metal, by about 0.1 eV for each Cu atom in our test against measurement. So it makes Cu₂O unstable against CuO and Cu, though the real one is stable.", "r²SCAN+U can choose the wrong magnetic order, or give one to a crystal that really has none."], "caution": "Some of these results are doubtful; see the notes after them.", "values": {"band_gap_eV": 0.0, "sizes_of_the_largest_moments_within_atomic_spheres_μB": {"Cr": 2.29}}, "structure": {"cell": {"a": 7.238}, "sites": [["Ca", "2a", 0, 0, 0], ["Cu", "6b", 0, 0.5, 0.5], ["Cr", "8c", 0.25, 0.25, 0.25], ["O", "24g", 0, 0.1736, 0.3097]], "relaxed_in": "r²SCAN+U (U = 1 eV on Cr)", "starting_structure": "a calculated one from the Alexandria database"}, "ground_state": {"method": "r²SCAN+U", "program": "dft", "energy_above_hull_meV_per_atom": 20, "band_gap_eV": 0.0, "magnetic_order": "antiferromagnetic"}, "notes_on_the_results": {"notes": ["HSE06's run for the gap ends with other moments than the ground state's: the net moment per formula unit goes from 0.00 to 1.00 μB.", "The remaining notes are on the crystal's structure and ground state.", "The ground state's Fermi level lies about 0.1 eV below a gap of about 0.6 eV, with 2 holes between them for every 40 atoms.", "The crystal comes out as a metal with its U, which suits insulators: a U favours moments, and an order of charges or orbitals that would open a gap can be missed."]}, "run_times": {"this_property": ["HSE06 single point with band energies, 2 runs (40 atoms, 54 k-points, bands at 4 k-points, spin-polarised): 2.9 to 3.0 min each on 32 vCPUs (AMD EPYC).", "PBEsol+U single point, 6 runs (40 atoms, 2×2×2 k-mesh, spin-polarised): 31 to 79 s each on 4 vCPUs, summing to 4.3 min.", "PBEsol+U search for the lowest filling of the orbitals (40 atoms, 2×2×2 k-mesh, spin-polarised, light settings): 2.2 min on 4 vCPUs (AMD EPYC).", "Together these used 3.6 vCPU-hours."]}}